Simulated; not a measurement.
{"formula": "BaCuF6", "space_group": "R-3m", "property": "magnetocrystalline anisotropy and orbital moments", "method": {"name": "r²SCAN with spin–orbit coupling, by second variation with a local stand-in for r²SCAN's exchange–correlation kernel in the spins' response", "program": "dft", "known_error": "On 20 ferromagnetic metals in our tests, given their measured structures and orders, it had the measured easy direction for 15 and the anisotropy constant within a factor of two for 10, but another order can reverse its sign."}, "notes": ["These values belong to the calculated collinear order, which may well not be the real one, and another order would have others.", "The finest k-mesh has 2,600 points, with 71 empty bands and a smearing of 0.1 eV.", "The remaining notes are on the crystal's structure and ground state.", "Without a U, r²SCAN can turn an insulating oxide or halide with moments into a metal.", "r²SCAN can give a metal moments that are too large, or that the real one lacks, and can choose the wrong order."], "caution": "The crystal's structure or ground state is in some doubt; see the notes after the results.", "structure": {"cell": {"a": 7.373, "c": 6.968}, "sites": [["Ba", "3a", 0, 0, 0], ["Cu", "3b", 0, 0, 0.5], ["F", "18h", 0.114, 0.886, 0.6572]], "relaxed_in": "r²SCAN", "starting_structure": "a calculated one, made by putting other elements into a structure from the Materials Project or the Crystallography Open Database and relaxing it with the learned potential PET-OMat"}, "values": {"anisotropy_constant_MJ_per_m3": null}, "ground_state": {"method": "r²SCAN", "program": "dft", "energy_above_hull_meV_per_atom": 11, "magnetic_order": "ferromagnetic", "kind_of_order_is_decided_in_this_method": false}, "notes_on_the_results": {"notes": ["None of the figures below is given as a value, since it is an oxide or a halide that comes out as a metal, which is often false and then spoils the anisotropy.", "Spin–orbit coupling is added to the collinear state by second variation. In r²SCAN the spin moments within atomic spheres are Cu 0.65, F 0.05 μB. The net spin moment gives μ₀M = 0.11 T.", "The easy axis comes out as c. Spins at right angles to it, along a, cost 0.046 meV per magnetic atom more, so K = 0.067 MJ/m³, to within about 0.010 from the k-points and their smearing.", "Orbital moments within atomic spheres, in second variation, with the spins along c and then along a, and positive where parallel to the atom's spin: Cu 0.032 and 0.033 μB.", "The remaining notes are on the crystal's structure and ground state.", "The magnetic order is undecided, since the lowest states are too close to rank with confidence.", "The Cu ions lie on a symmetry axis and, by a rough count from the net moment, may have their d level partly filled. Uniform strains that split it led to no clearly lower state, but no run started from a Jahn–Teller distortion that alternates from ion to ion. So r²SCAN could have missed a gap that needs such a distortion, or an order of the orbitals or charges."]}, "run_times": {"this_property": ["r²SCAN single point with force-theorem magnetic anisotropy (8 atoms, 325 k-points, spin-polarised): 42 s on 4 vCPUs (AMD EPYC).", "r²SCAN single point with force-theorem magnetic anisotropy (8 atoms, 325 k-points, 2,600-point k-mesh for the non-self-consistent bands, spin-polarised): 43 s on 16 vCPUs (AMD EPYC).", "pymatgen, Ewald sums of magnetic dipoles: 1 s on 4 vCPUs (AMD EPYC).", "Together these used 14 vCPU-minutes."]}}